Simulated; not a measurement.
{"material": "amorphous Hf₅₇Ba₄₃ oxide", "family": "amorphous high-κ oxides", "design": {"base": "Hf", "second": "Ba", "second_percent": 43, "third": null, "third_percent": 0, "fourth": null, "fourth_percent": 0, "nitrogen": 0}, "nominal_atomic_percent": {"Ba": 16.73, "Hf": 22.18, "O": 61.09}, "method": "One cell of this glass, which learned potentials quenched from the melt and DFT then relaxed. One cell's values scatter about the glass's. Springs kept the hot anions from pairing. So fast a quench leaves more disorder than a real glass has, and the composition may really crystallise or unmix. VASP then calculated the cells in r²SCAN+rVV10 at one k-point, without spin. A cell counts as relaxed if no force is over 0.15 eV/Å. A learned potential proposes how the ions follow a strain or a field, and directions in which it slides are pinned. That can leave one cell's modulus a fifth too high. The moduli are Voigt's averages, an upper bound. Neighbours are counted within 1.32 times the cation's usual distance to its three nearest anions, and their means are over the cations. The mean bond length averages each kind of bond's median. The formation energy is from the elements' crystals and molecules, whose runs had their own cutoff and k-meshes, with no correction. The electrons' responses are plain r²SCAN's. The spectrum is of independent electrons on a finer mesh, with the empty bands raised by HSE06's shift. Tauc's line is fitted where α is 30,000 to 200,000 per cm, and no gap is given where it ends well below the cells' lowest transitions. The index is at 633 nm, from ε∞ in a finite field, with that spectrum's dispersion.", "check_against_measurements": {"summary": "Against measurements on dense films and bulk glasses of oxides and oxynitrides, this method's mean error, and its root-mean-square error in a change, were: density 1% low and 5% (45 cases); Young's modulus 18% low and 21% (29 cases); index 1% high and 3% (34 cases); dielectric constant κ 3% low and 37% (76 cases); Tauc gap 13% low and 23% (31 cases, and 1 with no value). Over amorphous materials of all sorts, they were 1% high and 2% for 50 bond lengths, and 1% high and 13% for 53 coordination numbers. No formation energy or thermal conductivity was compared.", "properties": {"density": {"bar": "met", "least_change_taken_as_resolved": "12%"}, "Young's modulus": {"bar": "missed, with an error in a change of 21% (23% among films), against a bar of 11% and 64% for predicting no change", "least_change_taken_as_resolved": "26%"}, "refractive index": {"bar": "missed, with an error in a change of 4.1% among films, against a bar of 3.5% and 19% for predicting no change", "least_change_taken_as_resolved": "7%"}, "dielectric constant κ": {"bar": "missed, with an error in a change of 37% (45% among films), against a bar of 15% and 90% for predicting no change", "least_change_taken_as_resolved": "57%"}, "Tauc gap": {"bar": "missed, with an error in a change of 23%, against a bar of 9% and 39% for predicting no change", "least_change_taken_as_resolved": "26%"}, "mean bond length": {"bar": "missed, with an error in a change of 2.7% among films, against a bar of 2% and 22% for predicting no change", "least_change_taken_as_resolved": "4%"}, "mean coordination number": {"bar": "missed, with an error in a change of 13% (15% among films), against a bar of 10% and 69% for predicting no change", "least_change_taken_as_resolved": "17%"}}}, "atoms_in_the_cell": {"Ba": 17, "Hf": 22, "O": 61}, "density_g_per_cm3": 7.158, "youngs_modulus_gpa": 68.222, "mean_coordination": 6.205, "mean_bond_length_angstrom": 2.413, "formation_energy_ev_per_atom": -3.504, "static_dielectric_constant": 14.277, "refractive_index": 1.925, "tauc_gap_ev": 5.243, "bulk_modulus_gpa": 63.03, "shear_modulus_gpa": 25.849, "electronic_dielectric_constant": 3.603, "hse06_gap_between_levels_at_gamma_ev": 4.815, "failures": [], "structure_from_the_learned_potential": {"cubic_cell_side_angstrom": 11.907, "positions_angstrom": {"Ba": [[7.071, 10.596, 0.491], [11.541, 6.618, 5.641], [9.979, 6.977, 9.864], [4.607, 7.216, 0.507], [2.757, 9.396, 2.568], [9.719, 4.11, 3.555], [9.654, 0.135, 9.318], [0.104, 0.964, 1.14], [4.859, 4.579, 4.339], [3.663, 11.521, 6.504], [6.501, 8.283, 8.245], [2.455, 6.137, 9.666], [0.42, 1.426, 5.42], [3.5, 7.558, 6.067], [3.361, 3.305, 0.042], [3.789, 1.136, 3.32], [10.595, 9.035, 1.994]], "Hf": [[3.749, 9.57, 9.626], [11.405, 3.407, 10.431], [7.298, 1.842, 6.14], [6.364, 7.725, 3.702], [0.411, 10.234, 4.938], [9.3, 0.116, 2.982], [11.83, 5.905, 0.698], [1.541, 4.391, 2.98], [1.674, 1.248, 9.198], [0.529, 9.762, 8.076], [2.029, 4.333, 6.614], [4.262, 2.844, 7.764], [1.037, 9.64, 11.265], [7.666, 5.62, 6.438], [9.429, 9.162, 7.144], [3.685, 11.646, 0.097], [6.967, 10.897, 4.846], [5.747, 1.066, 9.853], [6.442, 4.786, 10.172], [10.34, 3.446, 7.48], [8.876, 2.998, 0.409], [8.065, 6.402, 1.273]], "O": [[5.278, 3.157, 9.476], [8.721, 7.389, 6.585], [7.082, 5.533, 8.321], [10.964, 10.447, 6.532], [3.656, 1.08, 8.77], [5.648, 9.413, 4.594], [2.096, 11.521, 10.502], [11.033, 11.485, 3.776], [3.346, 3.544, 2.644], [8.346, 0.773, 4.735], [4.666, 7.928, 9.966], [9.88, 6.896, 0.74], [0.079, 3.773, 6.302], [6.993, 3.719, 5.642], [10.143, 1.954, 11.109], [11.172, 8.184, 7.792], [2.168, 5.174, 4.73], [11.611, 2.207, 8.638], [1.132, 2.317, 10.886], [11.556, 10.211, 9.906], [1.179, 11.773, 7.803], [10.098, 4.419, 9.129], [11.695, 5.612, 2.766], [4.614, 7.034, 3.24], [1.636, 6.124, 7.286], [1.866, 8.815, 9.321], [4.993, 11.016, 10.285], [4.717, 5.256, 10.978], [1.993, 11.302, 4.353], [4.95, 1.29, 11.656], [8.783, 9.245, 8.944], [3.09, 9.469, 11.756], [0.44, 7.791, 0.011], [9.52, 11.227, 1.194], [4.323, 9.486, 7.727], [4.093, 4.706, 6.971], [6.192, 6.671, 5.547], [5.814, 0.599, 5.101], [9.156, 1.936, 2.113], [7.438, 3.309, 11.01], [0.337, 8.626, 3.927], [0.279, 5.282, 10.657], [2.325, 3.289, 8.474], [7.364, 6.281, 11.261], [5.977, 1.507, 7.617], [6.789, 8.013, 1.649], [7.981, 10.468, 3.212], [7.448, 0.363, 10.343], [0.712, 10.362, 1.138], [7.85, 10.281, 6.468], [0.463, 2.777, 3.245], [1.793, 5.262, 1.119], [4.65, 10.93, 1.676], [8.047, 4.458, 1.588], [3.083, 2.385, 6.014], [8.025, 6.52, 3.403], [9.496, 4.78, 6.168], [9.003, 1.997, 7.215], [2.601, 0.934, 1.175], [1.6, 9.355, 6.366], [10.581, 4.154, 0.398]]}}, "structure_relaxed_by_dft": {"cubic_cell_side_angstrom": 11.885, "positions_angstrom": {"Ba": [[7.055, 10.537, 0.456], [11.541, 6.592, 5.631], [9.928, 6.958, 9.849], [4.606, 7.201, 0.503], [2.769, 9.346, 2.574], [9.72, 4.069, 3.553], [9.635, 0.143, 9.282], [0.09, 0.958, 1.145], [4.868, 4.598, 4.321], [3.639, 11.492, 6.473], [6.475, 8.289, 8.179], [2.441, 6.131, 9.661], [0.391, 1.403, 5.437], [3.489, 7.526, 6.052], [3.351, 3.304, 0.03], [3.753, 1.156, 3.331], [10.583, 8.998, 1.982]], "Hf": [[3.744, 9.566, 9.621], [11.376, 3.392, 10.407], [7.281, 1.841, 6.116], [6.362, 7.752, 3.705], [0.403, 10.206, 4.923], [9.26, 0.077, 2.967], [11.804, 5.885, 0.69], [1.554, 4.406, 2.97], [1.681, 1.25, 9.183], [0.531, 9.75, 8.061], [2.037, 4.309, 6.595], [4.264, 2.844, 7.757], [1.038, 9.619, 11.242], [7.656, 5.624, 6.408], [9.419, 9.149, 7.133], [3.687, 11.631, 0.111], [6.937, 10.885, 4.845], [5.743, 1.074, 9.844], [6.436, 4.784, 10.139], [10.32, 3.444, 7.463], [8.859, 2.971, 0.406], [8.042, 6.375, 1.289]], "O": [[5.252, 3.169, 9.471], [8.713, 7.39, 6.547], [7.083, 5.541, 8.3], [10.947, 10.447, 6.529], [3.663, 1.079, 8.753], [5.594, 9.419, 4.625], [2.111, 11.491, 10.48], [10.998, 11.437, 3.76], [3.36, 3.567, 2.63], [8.309, 0.767, 4.694], [4.694, 7.937, 9.95], [9.856, 6.856, 0.744], [0.082, 3.77, 6.286], [6.997, 3.726, 5.624], [10.124, 1.931, 11.087], [11.147, 8.172, 7.781], [2.174, 5.194, 4.719], [11.6, 2.209, 8.608], [1.124, 2.297, 10.869], [11.54, 10.219, 9.883], [1.189, 11.758, 7.778], [10.059, 4.404, 9.121], [11.681, 5.603, 2.766], [4.613, 7.046, 3.239], [1.636, 6.103, 7.288], [1.862, 8.803, 9.309], [4.99, 11.018, 10.28], [4.713, 5.259, 10.954], [1.972, 11.282, 4.337], [4.951, 1.305, 11.658], [8.761, 9.225, 8.933], [3.085, 9.445, 11.739], [0.418, 7.777, 0.002], [9.489, 11.17, 1.174], [4.294, 9.487, 7.72], [4.098, 4.706, 6.956], [6.175, 6.695, 5.549], [5.789, 0.622, 5.112], [9.148, 1.899, 2.1], [7.431, 3.293, 10.967], [0.334, 8.592, 3.916], [0.266, 5.269, 10.632], [2.327, 3.286, 8.466], [7.353, 6.257, 11.254], [5.995, 1.527, 7.63], [6.788, 8.002, 1.656], [7.956, 10.386, 3.225], [7.442, 0.342, 10.328], [0.716, 10.339, 1.14], [7.832, 10.279, 6.466], [0.49, 2.775, 3.251], [1.804, 5.268, 1.103], [4.641, 10.904, 1.694], [8.032, 4.426, 1.599], [3.048, 2.396, 5.998], [7.99, 6.489, 3.424], [9.491, 4.786, 6.157], [9.005, 1.985, 7.162], [2.59, 0.945, 1.173], [1.6, 9.333, 6.349], [10.571, 4.125, 0.409]]}}, "run_times": ["melt and quench on the learned potential PET-MAD-S 1.6 (with VASP's single points, to correct its pressure), 6 runs (98 to 100 atoms): 6,244 to 13,616 s each on 4 vCPUs (AMD EPYC, Intel Xeon).", "r²SCAN+rVV10 relaxation in VASP, 6 runs (98 to 100 atoms): 515 to 1,794 s each on 16 vCPUs (AMD EPYC).", "r²SCAN response to a field in VASP, 4 runs (98 to 100 atoms): 1,176 to 2,937 s each on 16 vCPUs (AMD EPYC, Intel Xeon).", "r²SCAN+rVV10 force constants in VASP, 4 runs (98 to 100 atoms): 730 to 902 s each on 16 vCPUs (AMD EPYC, Intel Xeon).", "r²SCAN+rVV10 elastic constants in VASP, 5 runs (98 to 100 atoms): 1,312 to 3,896 s each on 16 vCPUs (AMD EPYC, Intel Xeon).", "HSE06 levels in VASP, 4 runs (98 to 100 atoms): 269 to 463 s each on 16 vCPUs (AMD EPYC, Intel Xeon).", "r²SCAN optical spectrum in VASP, 4 runs (98 to 100 atoms): 933 to 1,722 s each on 16 vCPUs (AMD EPYC).", "r²SCAN+rVV10 elastic constants in VASP, with no result: 2,004 s on 16 vCPUs (AMD EPYC)."]}